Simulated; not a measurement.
{"formula": "MgCdTe2", "space_group": "Pm", "property": "second-order optical susceptibility", "method": {"name": "r²SCAN perturbation theory to third order, for the electrons at low frequency with the ions held, on the structure from r²SCAN+rVV10", "program": "The DFT code, with our own scripts for the figures over directions", "known_error": "In our tests on 17 crystals with gaps over 1.5 eV in r²SCAN, a main entry was typically 15% from the one measured with infrared light and at worst 3 times it, in NaNO₂, and small entries were far rougher."}, "notes": ["The response has local fields but no excitons, and keeps r²SCAN's own gap, which is about 1.8 eV on its k-mesh, though a mesh can miss the band edges.", "d is half of χ⁽²⁾, in Voigt's notation with x along a, y along b and z normal to both. Symmetry, and Kleinman's at low frequency, gives the entries that aren't listed, and all change sign in the inverted crystal.", "A powder's d is Kurtz and Perry's root mean square over orientations, which ignores phase matching. The largest d is a size, without its sign.", "The values leave out spin–orbit coupling.", "The remaining notes are on the crystal's structure and ground state.", "The gap in r²SCAN+rVV10 is typically 20 to 30% too narrow, by our tests.", "With spin–orbit coupling a gap in r²SCAN+rVV10 is usually too narrow, so it needn't be nearer the real one than the gap without."], "caution": "The crystal's structure or ground state is in some doubt; see the notes after the results.", "structure": {"cell": {"a": 7.862, "b": 4.66, "c": 7.87, "beta": 108.48}, "sites": [["Mg", "1a", 0, 0, 0], ["Mg", "1b", 0.2502, 0.5, 0.2663], ["Cd", "1a", 0.5095, 0, 0.5082], ["Cd", "1b", 0.5025, 0.5, 0.003], ["Te", "1a", 0.1188, 0, 0.3823], ["Te", "1a", 0.6288, 0, 0.8831], ["Te", "1b", 0.1217, 0.5, 0.8805], ["Te", "1b", 0.6395, 0.5, 0.3842]], "relaxed_in": "r²SCAN+rVV10", "starting_structure": "a calculated one from the Alexandria database"}, "values": {"powder_d_pm_per_V": 19.1, "largest_d_with_pump_and_harmonic_polarised_alike_pm_per_V": 29.4, "light_polarised_for_that_d": "along z", "d_pm_per_V": {"d33": 29.4, "d12": 18.6, "d32": -17.2, "d11": -7.31, "d31": -6.59, "d13": -0.27}, "refractive_indices_for_light_polarised": {"at θ = 80° from z and φ = 0° from x": 2.36, "at θ = 10° from z and φ = 180° from x": 2.433, "along b": 2.506}, "miller_ratio_pm_per_V": 0.16}, "ground_state": {"method": "r²SCAN+rVV10", "program": "dft", "energy_above_hull_meV_per_atom": 71, "magnetic_order": "none"}, "notes_on_the_results": {"notes": ["Miller's ratio is the powder's d over the cube of the mean linear susceptibility. The run bounds its own numerical error at 0.02 pm/V in an entry of d.", "The remaining notes are on the crystal's structure and ground state.", "Another structure of this formula, one from the Materials Project in space group R3m, lies 68 meV per atom below the crystal."]}, "run_times": {"this_property": ["r²SCAN DFPT Raman tensors and χ⁽²⁾ with their ground state (8 atoms, 45 k-points, 360-point k-mesh for the density and further k-points of its own for the field's response): 11 min on 16 vCPUs (AMD EPYC)."]}}